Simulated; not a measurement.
{"subject": "A step of wet etching: the Si–Cl bond of SiH₃–Cl, attacked in water by F⁻, with 3 further water molecules", "context": "The molecule can be a dissolved product of etching. The etchant is met in ammonium fluoride and buffered HF. Clusters and etchants are crossed systematically, so this needn't be a workable etch, and one step's rate isn't a film's etch rate.", "cluster_smiles": "[SiH3:1][Cl:2]", "etchant_smiles": "[F-:3]", "numbered_atoms": "1 is the centre, 2 leaves it, and 3 or an atom like it attacks. Protons on N, O, S and halogens are free to move, so the names are of the starting forms.", "total_charge": -1, "method": {"search": "A learned potential (OrbMol-v2), with a correction for the solvent that we fitted to DFT, searched at random for the complexes, intermediates and saddles, with protons passing directly or by way of the other molecules. It kept only paths on which the named etchant breaks the named bond, though a water may bind the centre too, and which leave the cluster's other bonds whole. So an attack by another of the molecules, on another bond or on a capping group may be faster. Most of that search ran on a quicker network that we taught to copy the potential, which then refined the lowest. All structures are closed shells, so no path by way of radicals, or of the solid's own electrons and holes, was searched.", "structures_and_vibrations": "B3LYP-D4 in PySCF, in a C-PCM continuum of water with SMD's radii (but at least 2 Å for metals), then converged the lowest candidates, followed each saddle downhill to both its ends by relaxations in short steps, and gave the vibrations, by differences of its forces. Its basis is def2-SVP on H to F, and def2-TZVP on heavier atoms without the main groups' f functions, with diffuse functions on N, chalcogens and halogens. Every structure, vibration and energy here is from DFT or beyond. ", "energies": "Final energies are single points by PySCF, in the def2-TZVPD basis with density fitting, in SMD's continuum of water at 25 °C, with SMD18's radii for Br and I and at least 2 Å for each metal. Elements past Kr have def2's scalar-relativistic core potentials, and there is no other relativity, no spin–orbit coupling and no counterpoise correction. The second continuum is C-PCM, with 1.2 times the van der Waals radii (1.32 Å for H, and at least 2.4 Å for metals) and no surface tensions. The values in a vacuum are on the same structures. There most ions with two or more negative charges don't bind their last electrons, which only the basis holds in. CCSD(T) is a composite estimate of its basis limit in a vacuum, with ωB97M-V's solvation energy added: Hartree–Fock in quadruple zeta, MP2's correlation extrapolated from triple and quadruple zeta (both by PySCF), and Psi4's DLPNO-CCSD(T) less its local MP2 in triple zeta, with its normal cut-offs, but for a tight one on pairs and looser ones on triples. The bases are jun-cc-pV(n+d)Z for H, B to F and Al to Cl, cc-pwCVnZ for the d block, and aug-cc-pwCVnZ less its highest diffuse shell for the heavier p block, with core potentials from Cu on. The d block's outer cores and the heavier p block's d shells are correlated, and other cores are frozen. On 14 small reactions of ours, the local approximation was 0.014 eV (0.6% of their mean size) from canonical CCSD(T) on average, and at most 0.04 eV (3%), and bound every complex a little too weakly.", "charges_and_bond_orders": "Charges, Wiberg's bond orders (both in intrinsic atomic orbitals) and frontier levels are ωB97M-V's in SMD. Atoms are numbered by their lines in that point's own structure, and angles are in degrees.", "free_energies": "A free energy adds to each method's energy the zero-point and thermal terms of a rigid rotor and harmonic oscillator, with Grimme's free-rotor entropy for soft modes, at 1 mol/L. Each state is the lowest arrangement that was found for it, with no symmetry number or entropy of conformers, so values are for one bond. Changes of conformer and of hydrogen bonds, the moves of protons away from an intermediate's centre or within the reactants' and products' complexes, and a metal's uptake of water are all taken to be fast.", "barriers_and_rates": "The barrier is the largest rise in free energy along the path, from the separate reactants, their complex, or any intermediate that is reached before that rise's top. B3LYP-D4, with estimated thermal terms, judges which minima off the path are so reached. But where such a minimum seemed deep enough to raise the barrier, and its way in lay within about 30 kJ/mol of that top, ωB97M-V at 25 °C settles it for all methods. Every method's barrier is along the path that is lowest by ωB97M-V, which needn't be its own lowest. Rates are Eyring's, with no tunnelling or recrossing. The continuum is that of pure water at 25 °C at every temperature, which is a rough stand-in for a hot or concentrated bath, and its own entropy is counted in the energy. Bringing molecules together costs a gas's entropy here, so a barrier from the separate reactants probably grows too fast with temperature, by roughly 15 kJ/mol in 100 K, and these rates give no reliable activation energy."}, "known_errors": "These calculations missed their check against measurements, in every method. On 31 measured rates of molecules in water, ωB97M-V's barriers are 13 kJ/mol (17%) off on average, which is over a hundredfold in rate. It orders 49 of 53 clearly different pairs of molecules' rates rightly, but its differences are about as far off as the measured ones are large. Against 19 etch rates of Si, Ge and their compounds, each taken as one site's barrier, it's 27 kJ/mol (30%) off, and orders only 16 of 21 clear pairs rightly, so it doesn't predict selectivities. Its 22 activation energies are 30 kJ/mol (51%) too low on average. No molecule tested an oxidation, fluoride's attack on Si, or any bond of Si or Ge but Si–O, and nothing tested HfO₂, ZrO₂, a low-k film or any III–V compound but AlN. In our own tests, three new searches in place of the one, with an earlier and less thorough way of following them up, moved 102 barriers by 4 kJ/mol (6%) on average, 13 of them by over 10, and by at most 26. Converging and vibrating the structures again in a triple-zeta basis on every atom moved 21 smaller cases' barriers by 1.2 kJ/mol (1.4%) on average, and by at most 4. The forces leave out the grid's response. Adding it, on a finer grid, moved 34 structures' free energies by 0.3 kJ/mol on average (0.4% of a typical barrier), and by at most 3.", "separate_reactants": {"about": "The zero of every level is the cluster alone at 1 mol/L, and the etchant together with its waters at 1 mol/L, each in the continuum.", "cluster": {"centre": "Si1", "centre's_charge": 0.82, "centre's_neighbours": [{"atoms": "Si1–Cl2", "group": "Cl, which leaves", "length_ang": 2.093, "bond_order": 0.86, "charge": -0.38, "hydrogen_bonds_accepted": 0}, {"atoms": "Si1–H3", "group": "H", "length_ang": 1.477, "bond_order": 0.93, "charge": -0.15, "angle_from_the_leaving_atom": 107}, {"atoms": "Si1–H4", "group": "H", "length_ang": 1.477, "bond_order": 0.93, "charge": -0.15, "angle_from_the_leaving_atom": 107}, {"atoms": "Si1–H5", "group": "H", "length_ang": 1.477, "bond_order": 0.93, "charge": -0.15, "angle_from_the_leaving_atom": 107}], "highest_filled_eV": -11.199, "lowest_empty_eV": 0.975}, "etchant_with_its_waters": {"molecules": "F⁻ + 3 H₂O", "highest_filled_eV": -11.043, "imaginary_modes_counted_as_real_per_cm": ["44i"]}}, "mechanism": "associative: the centre takes a new group, and the bond breaks afterwards", "lowest_path_found": [{"point": "the reactants' complex", "molecules": "SiH₃Cl + F⁻ + 3 H₂O", "free_energy_at_25_C_kJ_per_mol": {"ωB97M-V": 30.0, "PBE0-D3(BJ)": 31.0, "r²SCAN-D4": 28.7, "LC-ωPBE-D3(BJ)": 31.2, "CCSD(T)": 31.4, "ωB97M-V in C-PCM": 32.3}, "energy_without_thermal_terms_by_ωB97M-V_kJ_per_mol": -15.3, "centre": "Si1", "centre's_charge": 0.81, "centre's_neighbours": [{"atoms": "Si1–Cl2", "group": "Cl, which leaves", "length_ang": 2.098, "bond_order": 0.85, "charge": -0.38, "hydrogen_bonds_accepted": 0}, {"atoms": "Si1–H7", "group": "H", "length_ang": 1.473, "bond_order": 0.93, "charge": -0.14, "angle_from_the_leaving_atom": 108}, {"atoms": "Si1–H8", "group": "H", "length_ang": 1.473, "bond_order": 0.93, "charge": -0.14, "angle_from_the_leaving_atom": 108}, {"atoms": "Si1–H9", "group": "H", "length_ang": 1.479, "bond_order": 0.92, "charge": -0.15, "angle_from_the_leaving_atom": 106}], "imaginary_modes_counted_as_real_per_cm": ["21i"]}, {"point": "held point 1", "what": "No lower saddle was found for this part, in which Si1–F3 forms. In its place this is the structure relaxed with Si1–F3 held apart, from which DFT falls to the bonded side when it's let go.", "force_left_on_that_bond_eV_per_ang": 0.12, "free_energy_at_25_C_kJ_per_mol": {"ωB97M-V": 28.6, "PBE0-D3(BJ)": 28.7, "r²SCAN-D4": 27.3, "LC-ωPBE-D3(BJ)": 28.8, "CCSD(T)": 29.8, "ωB97M-V in C-PCM": 31.6}, "energy_without_thermal_terms_by_ωB97M-V_kJ_per_mol": -17.9, "note": "By ωB97M-V, with the thermal terms, it lies under a neighbouring minimum, and so is no barrier from that side.", "centre": "Si1", "centre's_charge": 0.8, "centre's_neighbours": [{"atoms": "Si1–Cl2", "group": "Cl, which leaves", "length_ang": 2.103, "bond_order": 0.84, "charge": -0.39, "hydrogen_bonds_accepted": 0}, {"atoms": "Si1–F3", "group": "F", "length_ang": 3.276, "bond_order": 0, "charge": -0.69, "hydrogen_bonds_accepted": 3, "angle_from_the_leaving_atom": 180}, {"atoms": "Si1–H7", "group": "H", "length_ang": 1.475, "bond_order": 0.93, "charge": -0.15, "angle_from_the_leaving_atom": 106}, {"atoms": "Si1–H8", "group": "H", "length_ang": 1.475, "bond_order": 0.93, "charge": -0.15, "angle_from_the_leaving_atom": 106}, {"atoms": "Si1–H9", "group": "H", "length_ang": 1.475, "bond_order": 0.93, "charge": -0.14, "angle_from_the_leaving_atom": 106}], "other_imaginary_modes_counted_as_real_per_cm": ["47i"]}, {"point": "intermediate 1", "what": "an adduct", "molecules": "SiH₃ClF⁻ + 3 H₂O", "free_energy_at_25_C_kJ_per_mol": {"ωB97M-V": -29.1, "PBE0-D3(BJ)": -23.2, "r²SCAN-D4": -26.1, "LC-ωPBE-D3(BJ)": -17.5, "CCSD(T)": -26.8, "ωB97M-V in C-PCM": -42.0}, "energy_without_thermal_terms_by_ωB97M-V_kJ_per_mol": -90.1, "centre": "Si1", "centre's_charge": 0.98, "centre's_neighbours": [{"atoms": "Si1–Cl2", "group": "Cl, which leaves", "length_ang": 2.674, "bond_order": 0.32, "charge": -0.72, "hydrogen_bonds_accepted": 1}, {"atoms": "Si1–F3", "group": "F", "length_ang": 1.706, "bond_order": 0.48, "charge": -0.63, "hydrogen_bonds_accepted": 1, "angle_from_the_leaving_atom": 179}, {"atoms": "Si1–H7", "group": "H", "length_ang": 1.472, "bond_order": 0.92, "charge": -0.18, "angle_from_the_leaving_atom": 81}, {"atoms": "Si1–H8", "group": "H", "length_ang": 1.473, "bond_order": 0.92, "charge": -0.17, "angle_from_the_leaving_atom": 83}, {"atoms": "Si1–H9", "group": "H", "length_ang": 1.472, "bond_order": 0.92, "charge": -0.18, "angle_from_the_leaving_atom": 81}]}, {"point": "held point 2", "what": "No lower saddle was found for this part, in which Si1–Cl2 breaks. In its place this is the structure relaxed with Si1–Cl2 held apart, from which DFT falls to the bonded side when it's let go.", "force_left_on_that_bond_eV_per_ang": 0.09, "free_energy_at_25_C_kJ_per_mol": {"ωB97M-V": -14.3, "PBE0-D3(BJ)": -6.4, "r²SCAN-D4": -10.0, "LC-ωPBE-D3(BJ)": -1.9, "CCSD(T)": -15.2, "ωB97M-V in C-PCM": -32.8}, "energy_without_thermal_terms_by_ωB97M-V_kJ_per_mol": -67.9, "centre": "Si1", "centre's_charge": 1.08, "centre's_neighbours": [{"atoms": "Si1–Cl2", "group": "Cl, which leaves", "length_ang": 4.127, "bond_order": 0, "charge": -0.89, "hydrogen_bonds_accepted": 1}, {"atoms": "Si1–F3", "group": "F", "length_ang": 1.643, "bond_order": 0.59, "charge": -0.59, "hydrogen_bonds_accepted": 1, "angle_from_the_leaving_atom": 162}, {"atoms": "Si1–H7", "group": "H", "length_ang": 1.474, "bond_order": 0.93, "charge": -0.17, "angle_from_the_leaving_atom": 65}, {"atoms": "Si1–H8", "group": "H", "length_ang": 1.477, "bond_order": 0.93, "charge": -0.16, "angle_from_the_leaving_atom": 91}, {"atoms": "Si1–H9", "group": "H", "length_ang": 1.474, "bond_order": 0.93, "charge": -0.17, "angle_from_the_leaving_atom": 66}]}, {"point": "the products' complex", "molecules": "SiH₅OF + Cl⁻ + 2 H₂O", "free_energy_at_25_C_kJ_per_mol": {"ωB97M-V": -36.3, "PBE0-D3(BJ)": -31.7, "r²SCAN-D4": -36.4, "LC-ωPBE-D3(BJ)": -25.3, "CCSD(T)": -32.5, "ωB97M-V in C-PCM": -57.0}, "energy_without_thermal_terms_by_ωB97M-V_kJ_per_mol": -104.5, "centre": "Si1", "centre's_charge": 1.06, "centre's_neighbours": [{"atoms": "Si1–Cl2", "group": "Cl, which leaves", "length_ang": 4.345, "bond_order": 0, "charge": -0.81, "hydrogen_bonds_accepted": 2}, {"atoms": "Si1–F3", "group": "F", "length_ang": 1.705, "bond_order": 0.48, "charge": -0.67, "hydrogen_bonds_accepted": 0}, {"atoms": "Si1–O6", "group": "OH₂", "length_ang": 2.107, "bond_order": 0.3, "charge": -0.74, "hydrogen_bonds_accepted": 0}, {"atoms": "Si1–H7", "group": "H", "length_ang": 1.479, "bond_order": 0.91, "charge": -0.2}, {"atoms": "Si1–H8", "group": "H", "length_ang": 1.478, "bond_order": 0.91, "charge": -0.2}, {"atoms": "Si1–H9", "group": "H", "length_ang": 1.478, "bond_order": 0.91, "charge": -0.2}]}], "barrier": {"at_25_C_kJ_per_mol": {"ωB97M-V": 30.0, "PBE0-D3(BJ)": 31.0, "r²SCAN-D4": 28.7, "LC-ωPBE-D3(BJ)": 31.2, "CCSD(T)": 31.4, "ωB97M-V in C-PCM": 32.3}, "range_over_the_methods_kJ_per_mol": 3.6, "that_range_as_percent_of_ωB97M-V's_barrier": 12, "by_ωB97M-V_it_runs": "from the separate reactants to the reactants' complex", "its_parts_by_ωB97M-V_kJ_per_mol": {"energy_in_a_vacuum": -34.4, "the_continuum": 19.2, "zero_point_energy": 4.3, "thermal_enthalpy": 4.1, "minus_T_times_entropy": 36.8}, "the_same_rise_by_the_structures'_B3LYP-D4_kJ_per_mol": 34.0}, "rates": [{"celsius": 25, "barrier_by_ωB97M-V_kJ_per_mol": 30.0, "log10_of_the_rate_per_second_with_1_mol_per_L_of_etchant": {"ωB97M-V": 7.5, "PBE0-D3(BJ)": 7.4, "r²SCAN-D4": 7.8, "LC-ωPBE-D3(BJ)": 7.3, "CCSD(T)": 7.3, "ωB97M-V in C-PCM": 7.1}}, {"celsius": 80, "barrier_by_ωB97M-V_kJ_per_mol": 37.6, "log10_of_the_rate_per_second_with_1_mol_per_L_of_etchant": {"ωB97M-V": 7.3, "PBE0-D3(BJ)": 7.2, "r²SCAN-D4": 7.5, "LC-ωPBE-D3(BJ)": 7.1, "CCSD(T)": 7.1, "ωB97M-V in C-PCM": 7.0}}], "other_minima": [{"point": "intermediate 2", "what": "an adduct", "molecules": "SiH₅OCl + F⁻ + 2 H₂O", "free_energy_at_25_C_kJ_per_mol": {"ωB97M-V": 15.0, "PBE0-D3(BJ)": 13.8, "r²SCAN-D4": 12.5, "LC-ωPBE-D3(BJ)": 17.7, "CCSD(T)": 20.7, "ωB97M-V in C-PCM": 10.2}, "energy_without_thermal_terms_by_ωB97M-V_kJ_per_mol": -44.3, "centre": "Si1", "centre's_charge": 0.87, "centre's_neighbours": [{"atoms": "Si1–Cl2", "group": "Cl, which leaves", "length_ang": 2.33, "bond_order": 0.55, "charge": -0.6, "hydrogen_bonds_accepted": 0}, {"atoms": "Si1–O5", "group": "OH₂", "length_ang": 1.959, "bond_order": 0.37, "charge": -0.74, "hydrogen_bonds_accepted": 0, "angle_from_the_leaving_atom": 177}, {"atoms": "Si1–H7", "group": "H", "length_ang": 1.473, "bond_order": 0.92, "charge": -0.17, "angle_from_the_leaving_atom": 91}, {"atoms": "Si1–H8", "group": "H", "length_ang": 1.473, "bond_order": 0.92, "charge": -0.17, "angle_from_the_leaving_atom": 91}, {"atoms": "Si1–H9", "group": "H", "length_ang": 1.475, "bond_order": 0.91, "charge": -0.18, "angle_from_the_leaving_atom": 91}]}], "ways_into_side_wells": [{"from": "the reactants' complex", "to": "intermediate 2", "point": "held point 3", "what": "No lower saddle was found for this part, in which Si1–O4 forms. In its place this is the structure relaxed with Si1–O4 held apart, from which DFT falls to the bonded side when it's let go.", "force_left_on_that_bond_eV_per_ang": 0.08, "free_energy_at_25_C_kJ_per_mol": {"ωB97M-V": 31.3, "PBE0-D3(BJ)": 30.6, "r²SCAN-D4": 30.4, "LC-ωPBE-D3(BJ)": 32.1, "CCSD(T)": 32.7, "ωB97M-V in C-PCM": 35.1}, "energy_without_thermal_terms_by_ωB97M-V_kJ_per_mol": -16.7, "centre": "Si1", "centre's_charge": 0.81, "centre's_neighbours": [{"atoms": "Si1–Cl2", "group": "Cl, which leaves", "length_ang": 2.102, "bond_order": 0.84, "charge": -0.39, "hydrogen_bonds_accepted": 0}, {"atoms": "Si1–O4", "group": "OH₂", "length_ang": 3.367, "bond_order": 0.03, "charge": -0.86, "hydrogen_bonds_accepted": 0, "angle_from_the_leaving_atom": 178}, {"atoms": "Si1–H7", "group": "H", "length_ang": 1.476, "bond_order": 0.93, "charge": -0.14, "angle_from_the_leaving_atom": 107}, {"atoms": "Si1–H8", "group": "H", "length_ang": 1.475, "bond_order": 0.93, "charge": -0.15, "angle_from_the_leaving_atom": 107}, {"atoms": "Si1–H9", "group": "H", "length_ang": 1.475, "bond_order": 0.93, "charge": -0.15, "angle_from_the_leaving_atom": 106}], "other_imaginary_modes_counted_as_real_per_cm": ["13i"]}, {"from": "the reactants' complex", "to": "an adduct", "point": "held point 4", "what": "No lower saddle was found for this part, in which Si1–O4 forms and H10 moves from O4 to F3. In its place this is the structure relaxed with Si1–O4 held apart, from which DFT falls to the bonded side when it's let go.", "force_left_on_that_bond_eV_per_ang": 0.06, "free_energy_at_25_C_kJ_per_mol": {"ωB97M-V": 46.7, "PBE0-D3(BJ)": 46.3, "r²SCAN-D4": 44.3, "LC-ωPBE-D3(BJ)": 48.9, "CCSD(T)": 48.9, "ωB97M-V in C-PCM": 41.8}, "energy_without_thermal_terms_by_ωB97M-V_kJ_per_mol": -8.6, "centre": "Si1", "centre's_charge": 0.81, "centre's_neighbours": [{"atoms": "Si1–Cl2", "group": "Cl, which leaves", "length_ang": 2.101, "bond_order": 0.85, "charge": -0.39, "hydrogen_bonds_accepted": 0}, {"atoms": "Si1–O4", "group": "OH₂", "length_ang": 3.368, "bond_order": 0, "charge": -0.82, "hydrogen_bonds_accepted": 1, "angle_from_the_leaving_atom": 178}, {"atoms": "Si1–H7", "group": "H", "length_ang": 1.475, "bond_order": 0.93, "charge": -0.15, "angle_from_the_leaving_atom": 107}, {"atoms": "Si1–H8", "group": "H", "length_ang": 1.476, "bond_order": 0.93, "charge": -0.15, "angle_from_the_leaving_atom": 107}, {"atoms": "Si1–H9", "group": "H", "length_ang": 1.474, "bond_order": 0.93, "charge": -0.15, "angle_from_the_leaving_atom": 107}]}], "net_reaction": {"about": "That bond's reaction with the neutral reagent, between separate molecules in the continuum with no explicit water, each at 1 mol/L but for water, which is pure. Against eight measured equilibria, ωB97M-V's net reactions are 28 kJ/mol (109%) too favourable for the four in which HF replaces a borate's OH, and 6 (47%) off on average for the rest. Against the NBS tables (Wagman et al., J. Phys. Chem. Ref. Data 11, Suppl. 2, 1982), ωB97M-V in SMD hydrates a lone HF 14 kJ/mol (43%) too weakly, and a water 4 kJ/mol (16%) too strongly, which by itself makes the side with HF too high.", "smiles": "F + [SiH3]Cl >> Cl + F[SiH3]", "free_energy_at_25_C_kJ_per_mol": {"ωB97M-V": -26.6, "PBE0-D3(BJ)": -19.2, "r²SCAN-D4": -27.5, "LC-ωPBE-D3(BJ)": -24.1, "CCSD(T)": -26.1, "ωB97M-V in C-PCM": -30.1}, "energy_without_thermal_terms_by_ωB97M-V_kJ_per_mol": -22.4}, "starts_in_the_search": 10535, "doubts": ["Some of these results are doubtful; see the notes after them."], "series": ["Si–Cl, with H or SiH₃ on the centre, in which what changes is the number of SiH₃ groups on the centre", "SiH₃–Cl with each etchant"], "structures_ang": {"the separate cluster": ["Si 0.139 -0.053 -0.041", "Cl -1.748 0.661 0.515", "H 0.521 0.638 -1.290", "H 1.072 0.264 1.060", "H 0.016 -1.511 -0.244"], "the reactants' complex": ["Si -1.410 -1.433 0.365", "Cl -1.892 -0.044 1.861", "F 0.956 0.779 -0.394", "O 1.354 -0.986 -2.238", "O 1.859 0.456 2.005", "O -0.935 2.524 -0.603", "H -0.028 -1.888 0.597", "H -1.590 -0.772 -0.940", "H -2.365 -2.551 0.525", "H 1.216 -0.291 -1.532", "H 2.094 -0.657 -2.769", "H 1.490 0.571 1.083", "H 1.093 0.228 2.551", "H -0.213 1.837 -0.516", "H -1.628 2.228 0.004"], "held point 1": ["Si 1.305 -1.199 -0.491", "Cl 2.884 -2.470 -1.054", "F -1.143 0.800 0.371", "O -1.309 1.233 -2.178", "O -2.160 -1.301 1.490", "O 0.715 2.105 1.615", "H 1.222 -1.263 0.980", "H 1.663 0.148 -0.975", "H 0.093 -1.726 -1.145", "H -1.225 1.063 -1.197", "H -0.397 1.260 -2.502", "H -1.414 -1.801 1.850", "H -1.747 -0.498 1.063", "H 1.500 2.050 1.051", "H 0.011 1.598 1.121"], "intermediate 1": ["Si 1.004 -0.725 1.312", "Cl 1.891 1.659 2.137", "F 0.410 -2.227 0.762", "O -1.524 -1.771 -1.193", "O -0.236 2.766 0.015", "O -0.681 0.776 -1.912", "H 1.735 -0.332 0.097", "H 1.792 -1.206 2.460", "H -0.293 -0.085 1.587", "H -2.397 -1.746 -0.771", "H -0.915 -2.067 -0.489", "H 0.427 2.435 0.658", "H -0.371 2.025 -0.618", "H -0.983 -0.124 -1.643", "H 0.141 0.623 -2.402"], "held point 2": ["Si 1.763 -0.777 0.062", "Cl 1.805 2.559 2.490", "F 1.243 -2.014 -0.885", "O -2.018 -0.138 0.645", "O -0.696 2.333 0.685", "O -1.477 -1.494 -1.799", "H 1.104 -0.946 1.369", "H 3.231 -0.913 0.157", "H 1.363 0.463 -0.627", "H -1.517 0.709 0.631", "H -1.823 -0.572 -0.212", "H -0.385 2.549 -0.208", "H 0.117 2.391 1.252", "H -0.613 -1.917 -1.657", "H -2.097 -2.233 -1.904"], "the products' complex": ["Si 1.873 1.442 0.270", "Cl -2.005 0.504 1.992", "F 3.483 1.753 0.738", "O -0.402 -1.192 -1.692", "O -1.851 -2.181 0.406", "O -0.116 1.128 -0.349", "H 1.771 0.109 0.903", "H 2.110 1.510 -1.187", "H 1.273 2.598 0.968", "H -0.981 -1.148 -2.468", "H -1.346 -2.815 0.938", "H -1.913 -1.369 0.970", "H -0.942 -1.633 -0.988", "H -0.737 0.979 0.415", "H -0.217 0.314 -0.917"], "intermediate 2": ["Si 0.489 1.545 0.712", "Cl 1.202 2.029 2.876", "F -0.794 -1.147 -1.434", "O -2.300 -1.652 0.686", "O -0.188 1.173 -1.088", "O 1.482 -2.298 -0.706", "H -0.785 1.006 1.218", "H 0.620 2.959 0.317", "H 1.629 0.632 0.507", "H -2.100 -0.921 1.290", "H -1.741 -1.467 -0.111", "H 0.381 1.462 -1.820", "H -0.455 0.168 -1.276", "H 0.629 -1.877 -0.981", "H 1.931 -1.611 -0.191"], "held point 3": ["Si -2.034 0.276 -0.434", "Cl -3.338 -0.204 -2.011", "F 1.919 -0.068 0.609", "O 0.071 0.959 2.104", "O 1.240 -2.482 -0.044", "O 2.078 1.349 -1.555", "H -2.838 0.997 0.572", "H -0.972 1.122 -1.011", "H -1.513 -1.004 0.083", "H -0.326 0.221 2.587", "H 0.783 0.543 1.538", "H 0.274 -2.469 -0.103", "H 1.490 -1.548 0.209", "H 2.004 0.804 -0.721", "H 1.161 1.505 -1.824"], "held point 4": ["Si -0.938 -2.235 -0.019", "Cl -2.637 -3.428 -0.343", "F 0.235 1.359 1.817", "O 1.727 -0.256 0.550", "O -1.011 2.317 -0.180", "O 0.729 0.842 -1.834", "H -0.031 -2.474 -1.157", "H -0.351 -2.678 1.261", "H -1.407 -0.839 0.040", "H 1.168 0.383 1.100", "H 2.647 -0.053 0.770", "H -0.859 3.273 -0.192", "H -0.532 1.980 0.644", "H 0.078 1.417 -1.373", "H 1.181 0.393 -1.085"]}, "notes_on_the_results": {"doubts": ["The highest point of the climb is the reactants' complex, and no saddle, so the barrier is only a rough one."]}, "run_times": ["search by a learned potential (OrbMol-v2) plus a model of solvation, 3 runs (10 to 15 atoms): 97 to 808 s each on 16 vCPUs (AMD EPYC, Intel Xeon).", "convergence of saddles, with the descents to their ends, by B3LYP-D4 in C-PCM water, in PySCF, 6 runs (15 atoms): 229 to 439 s each on 4 vCPUs (AMD EPYC).", "relaxation of the lowest candidates by B3LYP-D4 in C-PCM water, in PySCF, 9 runs (2 to 15 atoms): 12 to 263 s each on 4 vCPUs (AMD EPYC, Intel Xeon).", "vibrations by B3LYP-D4 in C-PCM water, in PySCF, 8 runs (15 atoms): 119 to 166 s each on 16 vCPUs (AMD EPYC, Intel Xeon).", "def2-TZVPD single points in PySCF, in four functionals in SMD water, and in ωB97M-V also in C-PCM and a vacuum, 15 runs (2 to 15 atoms): 9 to 217 s each on 4 vCPUs (AMD EPYC, Intel Xeon).", "search by a learned potential (OrbMol-v2) plus a model of solvation, 4 runs (2 to 5 atoms): 9 to 16 s each on 4 vCPUs (AMD EPYC).", "vibrations by B3LYP-D4 in C-PCM water, in PySCF, 5 runs (2 to 10 atoms): 7 to 75 s each on 4 vCPUs (AMD EPYC, Intel Xeon)."]}